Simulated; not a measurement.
{"formula": "C3H10BF4N", "space_group": "P2_1/m", "property": "band gap under pressure", "method": {"name": "r²SCAN+rVV10, from cells of slightly less and more volume with the shape and atoms relaxed, at 0 K", "program": "dft", "known_error": "In our tests of r²SCAN on nine mostly stiff crystals without moments, the gap's dE/d ln V was on average 1.0 eV from the measured one and its dE/dP 7 meV per GPa, though a soft crystal's error per GPa can be many times that."}, "notes": ["Its molecules, chains or layers are only weakly bound to one another, so the modulus, and any slope per GPa, is rough.", "The remaining notes are on the crystal's structure and ground state.", "In a crystal of molecules, the gap in r²SCAN+rVV10 was typically 35 to 45% narrower than by G₀W₀ in our tests."], "values": {"gap_slope_with_pressure_meV_per_GPa": 190, "gap_slope_with_log_volume_eV": -3.12, "least_direct_gap_slope_with_log_volume_eV": -3.24, "hydrostatic_bulk_modulus_GPa": 16.4}, "structure": {"cell": {"a": 5.297, "b": 8.326, "c": 7.336, "beta": 104.1}, "sites": [["C", "2e", 0.1861, 0.25, 0.0791], ["C", "4f", 0.0682, 0.6024, 0.7372], ["H", "2e", 0.0203, 0.25, 0.9578], ["H", "2e", 0.244, 0.25, 0.3655], ["H", "4f", 0.0579, -0.0014, 0.2684], ["H", "4f", 0.1427, 0.6095, 0.612], ["H", "4f", 0.2278, 0.5975, 0.8626], ["H", "4f", 0.3026, 0.1426, 0.0794], ["B", "2e", 0.4773, 0.25, 0.7074], ["N", "2e", 0.0859, 0.25, 0.2518], ["F", "2e", 0.2049, 0.25, 0.6624], ["F", "2e", 0.5578, 0.25, 0.5368], ["F", "4f", 0.4268, 0.6128, 0.189]], "relaxed_in": "r²SCAN+rVV10", "starting_structure": "a measured one from the Crystallography Open Database"}, "ground_state": {"method": "r²SCAN+rVV10", "program": "dft", "energy_above_hull_meV_per_atom": 76, "band_gap_eV": 8.53, "magnetic_order": "none"}, "notes_on_the_results": {"notes": ["With 2% less and more volume (steps of 0.02 in ln V), and the shape and atoms relaxed, the pressure changes by +0.35 and −0.30 GPa, which is a bulk modulus of 16.4 GPa. Each 1% of volume changes a by 0.41%, b by 0.36% and c by 0.25%, and the angles too.", "The r²SCAN+rVV10 gap changes by +62 meV when squeezed and by −63 meV when stretched, so dE/d ln V is −3.12 eV and dE/dP is 190.0 meV per GPa.", "The least direct gap changes by +64 meV when squeezed and by −66 meV when stretched, so its dE/d ln V is −3.24 eV and its dE/dP is 197.5 meV per GPa.", "The remaining notes are on the crystal's structure and ground state.", "Its volume ends 6% smaller than in the measured structure from which it began. The calculation leaves out thermal and zero-point expansion."]}, "run_times": {"this_property": ["r²SCAN+rVV10 relaxation in a fixed cell, 9 runs (38 atoms, 126 k-points): from 10 s (1 step) to 41 s (5 steps) on 16 vCPUs, summing to 3.3 min.", "r²SCAN+rVV10 single point with band energies, 3 runs (38 atoms, 36 k-points, bands at 59 k-points): 5 to 10 s each on 16 vCPUs, summing to 23 s.", "Together these used 59 vCPU-minutes."]}}